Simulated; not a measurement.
{"formula": "Na2Ti2As2O", "space_group": "I4/mmm", "property": "magnetic order and moments", "units": {"net spin moment": "μB per formula unit", "spin moment of Ti": "μB"}, "notes": ["An atom's calculated moment is the spin within a sphere whose radius is about 0.4 of its shortest bond. That isn't what is measured: in an ionic crystal it leaves out part of the ion's spin, a tenth in one test. So no difference from a measured moment is worked out.", "A hybrid's magnetic order is among a few collinear orders from r²SCAN's search.", "A ground state's net spin moment is of the spins alone.", "A ground state's spin moment of Ti is of the spin within an atomic sphere.", "A ground state's magnetic order is among collinear orders.", "The starting structure is a calculated one from the Materials Project, with 7 atoms in the primitive cell.", "Each ground state has the lowest of a few collinear magnetic orders, which needn't be the real crystal's.", "A method without structure_from relaxed the crystal itself. Its time sums all of its runs on this crystal, with any search of magnetic orders. A method with structure_from starts from that ground state, whose runs its time leaves out, and so does one with relaxed_again_from, which then relaxes the crystal by its own method. Runs on elements and free atoms, which many crystals share, are mostly left out too. Machines differ, so like runs' times can differ severalfold. K-points are counted before symmetry."], "notes_on_several_methods": [{"methods": ["BLYP", "PBE", "PBEsol", "revPBE", "optB86b-vdW", "PBE+D3", "rev-vdW-DF2", "revPBE+D3", "rVV10", "vdW-DF-cx", "vdW-DF2", "vdW-DF3-opt2"], "note": "The ground state's runs didn't search the filling of the open d or f shell, so a state of lower energy, perhaps with a gap, may have been missed."}], "calculated": {"the local density approximation": [{"method": "LDA", "program": "our DFT code", "values": {"magnetic order": "none", "net spin moment": 0.0, "spin moment of Ti": 0.0}, "vCPU_hours": 0.31, "longest_run": "Our DFT code, LDA single point (14 atoms, 288 k-points, spin-polarised, light settings): 28 s on 16 vCPUs (Intel Xeon)"}], "GGAs": [{"method": "AM05", "program": "VASP 6.6.1", "values": {"magnetic order": "none", "net spin moment": 0.0, "spin moment of Ti": 0.0}}, {"method": "BLYP", "program": "our DFT code", "qualified_as": {"net spin moment": "in its own antiferromagnetic order"}, "values": {"magnetic order": "antiferromagnetic", "net spin moment": 0.0, "spin moment of Ti": 0.33}, "vCPU_hours": 1.5, "longest_run": "Our DFT code, BLYP single point with band energies (28 atoms, 200 k-points, bands at 108 k-points, spin-polarised): 96 s on 16 vCPUs (Intel Xeon)"}, {"method": "PBE", "program": "our DFT code", "qualified_as": {"net spin moment": "in its own antiferromagnetic order"}, "values": {"magnetic order": "antiferromagnetic", "net spin moment": 0.0, "spin moment of Ti": 0.34}, "vCPU_hours": 1.4, "longest_run": "Our DFT code, PBE single point with band energies (14 atoms, 400 k-points, bands at 239 k-points, spin-polarised): 73 s on 16 vCPUs (Intel Xeon)"}, {"method": "PBEsol", "program": "our DFT code", "qualified_as": {"magnetic order": "undecided", "net spin moment": "in its own antiferromagnetic order"}, "values": {"magnetic order": "antiferromagnetic", "net spin moment": 0.0, "spin moment of Ti": 0.22}, "vCPU_hours": 0.78, "longest_run": "Our DFT code, PBEsol relaxation (14 atoms, 400 k-points, spin-polarised, 5 steps): 41 s on 16 vCPUs (AMD EPYC)"}, {"method": "revPBE", "program": "our DFT code", "qualified_as": {"net spin moment": "in its own antiferromagnetic order"}, "values": {"magnetic order": "antiferromagnetic", "net spin moment": 0.0, "spin moment of Ti": 0.35}, "vCPU_hours": 1.3, "longest_run": "Our DFT code, revPBE single point with band energies (28 atoms, 200 k-points, bands at 108 k-points, spin-polarised): 66 s on 16 vCPUs (AMD EPYC)"}, {"method": "RPBE", "program": "our DFT code", "qualified_as": {"net spin moment": "in its own antiferromagnetic order"}, "values": {"magnetic order": "antiferromagnetic", "net spin moment": 0.0, "spin moment of Ti": 0.37}, "vCPU_hours": 1.5, "longest_run": "Our DFT code, RPBE single point with band energies (28 atoms, 200 k-points, bands at 108 k-points, spin-polarised): 1.8 min on 16 vCPUs (Intel Xeon)"}], "GGAs with dispersion forces": [{"method": "BEEF-vdW", "program": "VASP 6.6.1", "qualified_as": {"net spin moment": "in its own antiferromagnetic order"}, "values": {"magnetic order": "antiferromagnetic", "net spin moment": 0.0, "spin moment of Ti": 0.38}}, {"method": "optB86b-vdW", "program": "VASP 6.6.1", "qualified_as": {"magnetic order": "undecided"}, "values": {"magnetic order": "ferromagnetic", "net spin moment": 0.23, "spin moment of Ti": 0.07}}, {"method": "optB88-vdW", "program": "VASP 6.6.1", "values": {"magnetic order": "none", "net spin moment": 0.0, "spin moment of Ti": 0.0}}, {"method": "PBE+D3", "program": "our DFT code", "qualified_as": {"net spin moment": "in its own antiferromagnetic order"}, "values": {"magnetic order": "antiferromagnetic", "net spin moment": 0.0, "spin moment of Ti": 0.3}, "vCPU_hours": 1.2, "longest_run": "Our DFT code, PBE+D3 single point with band energies (14 atoms, 400 k-points, bands at 239 k-points, spin-polarised): 93 s on 16 vCPUs (Intel Xeon)"}, {"method": "rev-vdW-DF2", "program": "VASP 6.6.1", "qualified_as": {"magnetic order": "undecided"}, "values": {"magnetic order": "ferromagnetic", "net spin moment": 0.23, "spin moment of Ti": 0.07}}, {"method": "revPBE+D3", "program": "our DFT code", "qualified_as": {"net spin moment": "in its own antiferromagnetic order"}, "values": {"magnetic order": "antiferromagnetic", "net spin moment": 0.0, "spin moment of Ti": 0.29}, "vCPU_hours": 1.5, "longest_run": "Our DFT code, revPBE+D3 relaxation (28 atoms, 100 k-points, spin-polarised, 4 steps): 94 s on 16 vCPUs (Intel Xeon)"}, {"method": "rVV10", "program": "VASP 6.6.1", "qualified_as": {"magnetic order": "undecided"}, "values": {"magnetic order": "ferromagnetic", "net spin moment": 0.46, "spin moment of Ti": 0.14}}, {"method": "vdW-DF-cx", "program": "VASP 6.6.1", "qualified_as": {"magnetic order": "undecided"}, "values": {"magnetic order": "ferromagnetic", "net spin moment": 0.2, "spin moment of Ti": 0.06}}, {"method": "vdW-DF2", "program": "VASP 6.6.1", "qualified_as": {"net spin moment": "in its own antiferromagnetic order"}, "values": {"magnetic order": "antiferromagnetic", "net spin moment": 0.0, "spin moment of Ti": 0.39}}, {"method": "vdW-DF3-opt2", "program": "VASP 6.6.1", "qualified_as": {"magnetic order": "undecided"}, "values": {"magnetic order": "ferromagnetic", "net spin moment": 0.21, "spin moment of Ti": 0.06}}], "meta-GGAs": [{"method": "LAK", "program": "VASP 6.6.1", "qualified_as": {"net spin moment": "in its own antiferromagnetic order"}, "values": {"magnetic order": "antiferromagnetic", "net spin moment": 0.0, "spin moment of Ti": 0.53}}, {"method": "MS2", "program": "VASP 6.6.1", "qualified_as": {"net spin moment": "in its own antiferromagnetic order"}, "values": {"magnetic order": "antiferromagnetic", "net spin moment": 0.0, "spin moment of Ti": 0.45}}, {"method": "r²SCAN", "program": "our DFT code", "qualified_as": {"net spin moment": "in its own antiferromagnetic order"}, "values": {"magnetic order": "antiferromagnetic", "net spin moment": 0.0, "spin moment of Ti": 0.48}, "vCPU_hours": 1.9, "H100_GPU_hours": 0.0011, "longest_run": "Our DFT code, r²SCAN relaxation (28 atoms, 100 k-points, spin-polarised, 5 steps): 1.7 min on 16 vCPUs (Intel Xeon)"}, {"method": "r²SCAN", "program": "VASP 6.6.1", "qualified_as": {"net spin moment": "in its own antiferromagnetic order"}, "values": {"magnetic order": "antiferromagnetic", "net spin moment": 0.0, "spin moment of Ti": 0.48}}, {"method": "r²SCAN+D3", "program": "our DFT code", "qualified_as": {"net spin moment": "in its own antiferromagnetic order"}, "values": {"magnetic order": "antiferromagnetic", "net spin moment": 0.0, "spin moment of Ti": 0.47}, "vCPU_hours": 1.9, "longest_run": "Our DFT code, r²SCAN+D3 single point with band energies (28 atoms, 100 k-points, bands at 53 k-points, spin-polarised): 83 s on 16 vCPUs (Intel Xeon)"}, {"method": "r²SCAN+D4", "program": "our DFT code", "qualified_as": {"net spin moment": "in its own antiferromagnetic order"}, "values": {"magnetic order": "antiferromagnetic", "net spin moment": 0.0, "spin moment of Ti": 0.48}, "vCPU_hours": 1.6, "longest_run": "Our DFT code, r²SCAN+D4 single point with band energies (28 atoms, 100 k-points, bands at 53 k-points, spin-polarised): 86 s on 16 vCPUs (Intel Xeon)"}, {"method": "r²SCAN+rVV10", "program": "our DFT code", "qualified_as": {"net spin moment": "in its own antiferromagnetic order"}, "values": {"magnetic order": "antiferromagnetic", "net spin moment": 0.0, "spin moment of Ti": 0.47}, "vCPU_hours": 1.5, "longest_run": "Our DFT code, r²SCAN+rVV10 single point with band energies (28 atoms, 100 k-points, bands at 108 k-points, spin-polarised): 87 s on 16 vCPUs (Intel Xeon)"}, {"method": "SCAN", "program": "VASP 6.6.1", "qualified_as": {"net spin moment": "in its own antiferromagnetic order"}, "values": {"magnetic order": "antiferromagnetic", "net spin moment": 0.0, "spin moment of Ti": 0.49}}], "hybrid functionals": [{"method": "B3LYP", "program": "our DFT code", "qualified_as": {"magnetic order": "undecided", "net spin moment": "in its own antiferromagnetic order"}, "values": {"magnetic order": "antiferromagnetic", "net spin moment": 0.0, "spin moment of Ti": 0.57}, "vCPU_hours": 19, "H100_GPU_hours": 0.0011, "longest_run": "Our DFT code, B3LYP single point (28 atoms, 18 k-points, spin-polarised): 16 min on 32 vCPUs (Intel Xeon)"}, {"method": "HSE06", "program": "our DFT code", "qualified_as": {"magnetic order": "undecided", "net spin moment": "in its own antiferromagnetic order"}, "values": {"magnetic order": "antiferromagnetic", "net spin moment": 0.0, "spin moment of Ti": 0.56}, "vCPU_hours": 17, "H100_GPU_hours": 0.0011, "longest_run": "Our DFT code, PBEsol+U search for the lowest filling of the orbitals (28 atoms, 9 k-points, spin-polarised, light settings): 12 min on 4 vCPUs (Intel Xeon)"}, {"method": "HSE06+D3", "program": "our DFT code", "qualified_as": {"magnetic order": "undecided", "net spin moment": "in its own antiferromagnetic order"}, "values": {"magnetic order": "antiferromagnetic", "net spin moment": 0.0, "spin moment of Ti": 0.52}, "vCPU_hours": 41, "longest_run": "Our DFT code, HSE06 single point with band energies (28 atoms, 18 k-points, bands at 9 k-points, spin-polarised): 21 min on 16 vCPUs (Intel Xeon)"}, {"method": "HSEsol", "program": "our DFT code", "qualified_as": {"magnetic order": "undecided", "net spin moment": "in its own antiferromagnetic order"}, "values": {"magnetic order": "antiferromagnetic", "net spin moment": 0.0, "spin moment of Ti": 0.52}, "vCPU_hours": 65, "H100_GPU_hours": 0.0011, "longest_run": "Our DFT code, HSEsol single point with band energies (28 atoms, 18 k-points, bands at 10 k-points, spin-polarised): 29 min on 32 vCPUs (Intel Xeon)"}, {"method": "PBE0", "program": "our DFT code", "qualified_as": {"magnetic order": "undecided", "net spin moment": "in its own antiferromagnetic order"}, "values": {"magnetic order": "antiferromagnetic", "net spin moment": 0.0, "spin moment of Ti": 0.57}, "vCPU_hours": 17, "H100_GPU_hours": 0.0011, "longest_run": "Our DFT code, PBEsol+U search for the lowest filling of the orbitals (28 atoms, 9 k-points, spin-polarised, light settings): 12 min on 4 vCPUs (Intel Xeon)"}, {"method": "r²SCAN0", "program": "our DFT code", "qualified_as": {"magnetic order": "undecided"}, "values": {"magnetic order": "ferromagnetic", "net spin moment": 2.0, "spin moment of Ti": 0.75}, "vCPU_hours": 22, "H100_GPU_hours": 0.0011, "longest_run": "Our DFT code, r²SCAN0 relaxation (28 atoms, 18 k-points, spin-polarised, 5 steps): 22 min on 32 vCPUs (Intel Xeon)"}, {"method": "r²SCANh", "program": "our DFT code", "qualified_as": {"magnetic order": "undecided", "net spin moment": "in its own antiferromagnetic order"}, "values": {"magnetic order": "antiferromagnetic", "net spin moment": 0.0, "spin moment of Ti": 0.56}, "vCPU_hours": 22, "H100_GPU_hours": 0.0011, "longest_run": "Our DFT code, PBEsol+U search for the lowest filling of the orbitals (28 atoms, 9 k-points, spin-polarised, light settings): 13 min on 4 vCPUs (Intel Xeon)"}]}, "without_a_value": [{"methods": ["revTPSS in VASP"], "why": "It gave no result. It was stopped before it finished."}, {"methods": ["OFR2 in VASP"], "why": "Our set-up doesn't run it."}]}